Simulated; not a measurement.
{"formula": "RuAl", "space_group": "Pm-3m", "property": "the elastic constants, and the bulk, shear and Young's moduli", "method": {"name": "small strains, starting from the crystal as relaxed in rev-vdW-DF2", "program": "VASP 6.6.1", "run_in": "rev-vdW-DF2", "as_run": ["VASP strained the relaxed crystal, in rev-vdW-DF2."], "in_general": "The cell is strained slightly along each independent direction, its atoms are relaxed, and the elastic constants are read from the stresses, in the ground state's own method and magnetic order. The moduli are Hill's means for a dense polycrystal at 0 K. They say how a perfect crystal gives at first, and nothing of when it yields or breaks. Our DFT code, VASP or ABINIT gives the forces and stresses, and our own scripts fit the constants to them. Outside our DFT code they also relax the atoms, and they correct VASP's stress for its cutoff."}, "notes": ["VASP strained the relaxed crystal, in rev-vdW-DF2."], "structure": {"cell": {"a": 2.991}, "sites": [["Ru", "1a", 0, 0, 0], ["Al", "1b", 0.5, 0.5, 0.5]], "relaxed_in": "rev-vdW-DF2", "starting_structure": "a measured one from the Crystallography Open Database"}, "values": {"bulk_modulus_in_GPa": 212, "shear_modulus_in_GPa": 108, "Young's_modulus_in_GPa": 277}, "notes_on_the_results": {"notes": ["Elastic constants in GPa (atoms relaxed under strains of about 2%): C₁₁ = 327, C₁₂ = 154, C₄₄ = 126.", "A polycrystal, by Hill's mean: bulk modulus 212 GPa, shear modulus 108 GPa, Young's modulus 277 GPa, Poisson's ratio 0.28."]}, "run_times": {"this_calculation": ["The learned potential PET-OMat, finite-difference Hessian to precondition DFT's relaxation, 2 runs (2 atoms): 1 s each on 4 vCPUs (Intel Xeon).", "VASP, rev-vdW-DF2 relaxation in a fixed cell for the elastic constants, 2 runs (2 atoms, 27×27×27 k-mesh, 1 step): 2.2 to 2.7 min each on 16 vCPUs (Intel Xeon).", "Together these used 79 vCPU-minutes."]}}